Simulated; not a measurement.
{"material": "amorphous Dy₀.₉Si₀.₁O₁.₃₃N₀.₁₅ on 4H-SiC", "family": "amorphous insulators on GaN and silicon carbide", "design": {"channel": "4H-SiC", "host": "Dy", "guest": "Si", "share": 0.1, "nitrogen": 0.1}, "what": "one periodic stack of amorphous Dy₀.₉Si₀.₁O₁.₃₃N₀.₁₅ and 4H-SiC(0001), with two interfaces", "formula": "Dy35C120H24N7O62Si124", "method": "Quenched from the melt with the learned potential PET-MAD, and partly relaxed in r²SCAN (our DFT code) with the channel's inner planes held. The barriers use this stack's line-up, HSE06 edges for the channel, and dielectric-dependent PBE0 edges for the vibrating glass. The channel is two mirrored halves, whose backs are capped with hydrogen and face each other across a gap.", "check_against_measurements": {"summary": "Barriers for holes were compared with 18 photoemission values from three groups, mostly of simple oxides on GaN. A change of insulator within one group's values was 0.63 eV off, against 1.03 eV for predicting no change, but among the metal oxides alone it was hardly better than predicting no change. Barriers for electrons failed the same check (1.6 eV off, no better than no change), and oxynitrides, the interface's own dipole and the other properties are unchecked.", "properties": {"barrier for holes": {"bar": "missed, with an error in a change of 0.63 eV, where 0.5 was allowed and predicting no change gives 1.03", "least_change_taken_as_resolved": "0.65 eV"}}, "failed": {"barrier for electrons": "an error in a change of 1.63 eV, against a bar of 0.50 and 1.60 for predicting no change"}}, "known_limit": "Against 12 measured cases on GaN and SiC, ten of this method's conduction edges were within about 0.8 eV, as often high as low. MgO's was about 3 eV too low, and that of an oxide of Al and Ti 1.5 eV too high. So a change in the barrier for electrons between insulators was no better than predicting none. Where our DFT code holds a lanthanide's 4f shell in the core, it uses pslibrary's PAW files with an added f projector. That projector was set by agreement with VASP, so a repeat in VASP isn't wholly independent.", "caveats": ["The learned potential treated Dy as Y. DFT has Dy with its 4f shell in the core, so the edges leave out any 4f levels.", "By our own rule, a cell is partly crystallised if its cations' strongest Bragg peak is over half a perfect crystal's. Glassy ones have 0.15 to 0.4 of it, and some lie between.", "The hybrid's gaps of these glasses can miss those of real films by about 2 eV either way. Silica's is 9.9 eV against a measured 8.9 (Afanas'ev and Stesmans, 2000), and MgO's barriers on GaN are 2.3 eV for holes and 0.1 for electrons, against a measured 1.2 and 2.8 (Supardan and colleagues, 2019)."], "quench_ps": 13.8, "partly_crystallised": false, "strongest_bragg_peak_of_the_cations": 0.274, "barriers_ev": {"electrons": 0.615, "holes": 0.984}, "r2scan_gap_at_one_k_point_ev": 0.354, "largest_force_left_ev_angstrom": 0.376, "structure_from_learned_potential": {"lattice_angstrom": [[9.228, 5.328, 0.0], [-9.228, 5.328, 0.0], [0.0, 0.0, 45.239]], "sites_fractional": [["Si", 0.9981, 0.5055, 0.6075], ["Si", 0.1676, 0.8359, 0.6057], ["Si", 0.0009, 0.9991, 0.6019], ["Si", 0.1696, 0.3333, 0.605], ["Si", 0.3286, 0.6634, 0.6063], ["Si", 0.3323, 0.1654, 0.6044], ["Si", 0.501, 0.5041, 0.607], ["Si", 0.6618, 0.8325, 0.6059], ["Si", 0.4964, 0.9933, 0.6072], ["Si", 0.6646, 0.3339, 0.6084], ["Si", 0.8307, 0.6704, 0.6077], ["Si", 0.8329, 0.1667, 0.5985], ["C", 0.1641, 0.6668, 0.5919], ["C", 0.3358, 0.0014, 0.5918], ["C", 0.1673, 0.1672, 0.5902], ["C", 0.332, 0.4987, 0.5919], ["C", 0.4967, 0.8311, 0.5917], ["C", 0.4997, 0.3336, 0.593], ["C", 0.6667, 0.6695, 0.5919], ["C", 0.8321, 0.9992, 0.5912], ["C", 0.6641, 0.1655, 0.5932], ["C", 0.8295, 0.5007, 0.5933], ["C", 0.9983, 0.832, 0.5913], ["C", 0.0012, 0.3361, 0.5931], ["Si", 0.166, 0.6668, 0.5505], ["Si", 0.3338, 0.9999, 0.5501], ["Si", 0.1677, 0.1672, 0.5491], ["Si", 0.3335, 0.4999, 0.5503], ["Si", 0.4987, 0.8323, 0.5503], ["Si", 0.5004, 0.3339, 0.5507], ["Si", 0.6665, 0.6668, 0.5505], ["Si", 0.8325, 0.999, 0.549], ["Si", 0.6654, 0.1665, 0.55], ["Si", 0.8323, 0.5007, 0.5511], ["Si", 0.9994, 0.8321, 0.5499], ["Si", 0.0009, 0.3349, 0.5497], ["C", 0.1667, 0.5, 0.5363], ["C", 0.3333, 0.8333, 0.5363], ["C", 0.1667, 1.0, 0.5363], ["C", 0.3333, 0.3333, 0.5363], ["C", 0.5, 0.6667, 0.5363], ["C", 0.5, 0.1667, 0.5363], ["C", 0.6667, 0.5, 0.5363], ["C", 0.8333, 0.8333, 0.5363], ["C", 0.6667, 1.0, 0.5363], ["C", 0.8333, 0.3333, 0.5363], ["C", 0.0, 0.6667, 0.5363], ["C", 0.0, 0.1667, 0.5363], ["Si", 0.1667, 0.5, 0.4944], ["Si", 0.3333, 0.8333, 0.4944], ["Si", 0.1667, 1.0, 0.4944], ["Si", 0.3333, 0.3333, 0.4944], ["Si", 0.5, 0.6667, 0.4944], ["Si", 0.5, 0.1667, 0.4944], ["Si", 0.6667, 0.5, 0.4944], ["Si", 0.8333, 0.8333, 0.4944], ["Si", 0.6667, 1.0, 0.4944], ["Si", 0.8333, 0.3333, 0.4944], ["Si", 0.0, 0.6667, 0.4944], ["Si", 0.0, 0.1667, 0.4944], ["C", 0.1667, 0.6667, 0.4805], ["C", 0.3333, 0.0, 0.4805], ["C", 0.1667, 0.1667, 0.4805], ["C", 0.3333, 0.5, 0.4805], ["C", 0.5, 0.8333, 0.4805], ["C", 0.5, 0.3333, 0.4805], ["C", 0.6667, 0.6667, 0.4805], ["C", 0.8333, 0.0, 0.4805], ["C", 0.6667, 0.1667, 0.4805], ["C", 0.8333, 0.5, 0.4805], ["C", 0.0, 0.8333, 0.4805], ["C", 0.0, 0.3333, 0.4805], ["Si", 0.1667, 0.6667, 0.4388], ["Si", 0.3333, 0.0, 0.4388], ["Si", 0.1667, 0.1667, 0.4388], ["Si", 0.3333, 0.5, 0.4388], ["Si", 0.5, 0.8333, 0.4388], ["Si", 0.5, 0.3333, 0.4388], ["Si", 0.6667, 0.6667, 0.4388], ["Si", 0.8333, 0.0, 0.4388], ["Si", 0.6667, 0.1667, 0.4388], ["Si", 0.8333, 0.5, 0.4388], ["Si", 0.0, 0.8333, 0.4388], ["Si", 0.0, 0.3333, 0.4388], ["C", 1.0, 0.5, 0.425], ["C", 0.1667, 0.8333, 0.425], ["C", 0.0, 0.0, 0.425], ["C", 0.1667, 0.3333, 0.425], ["C", 0.3333, 0.6667, 0.425], ["C", 0.3333, 0.1667, 0.425], ["C", 0.5, 0.5, 0.425], ["C", 0.6667, 0.8333, 0.425], ["C", 0.5, 1.0, 0.425], ["C", 0.6667, 0.3333, 0.425], ["C", 0.8333, 0.6667, 0.425], ["C", 0.8333, 0.1667, 0.425], ["Si", 1.0, 0.5, 0.3831], ["Si", 0.1667, 0.8333, 0.3831], ["Si", 0.0, 0.0, 0.3831], ["Si", 0.1667, 0.3333, 0.3831], ["Si", 0.3333, 0.6667, 0.3831], ["Si", 0.3333, 0.1667, 0.3831], ["Si", 0.5, 0.5, 0.3831], ["Si", 0.6667, 0.8333, 0.3831], ["Si", 0.5, 1.0, 0.3831], ["Si", 0.6667, 0.3333, 0.3831], ["Si", 0.8333, 0.6667, 0.3831], ["Si", 0.8333, 0.1667, 0.3831], ["C", 0.1667, 0.6667, 0.3692], ["C", 0.3333, 0.0, 0.3692], ["C", 0.1667, 0.1667, 0.3692], ["C", 0.3333, 0.5, 0.3692], ["C", 0.5, 0.8333, 0.3692], ["C", 0.5, 0.3333, 0.3692], ["C", 0.6667, 0.6667, 0.3692], ["C", 0.8333, 0.0, 0.3692], ["C", 0.6667, 0.1667, 0.3692], ["C", 0.8333, 0.5, 0.3692], ["C", 0.0, 0.8333, 0.3692], ["C", 0.0, 0.3333, 0.3692], ["H", 0.1667, 0.6667, 0.3455], ["H", 0.3333, 0.0, 0.3455], ["H", 0.1667, 0.1667, 0.3455], ["H", 0.3333, 0.5, 0.3455], ["H", 0.5, 0.8333, 0.3455], ["H", 0.5, 0.3333, 0.3455], ["H", 0.6667, 0.6667, 0.3455], ["H", 0.8333, 0.0, 0.3455], ["H", 0.6667, 0.1667, 0.3455], ["H", 0.8333, 0.5, 0.3455], ["H", 0.0, 0.8333, 0.3455], ["H", 0.0, 0.3333, 0.3455], ["Si", 0.001, 0.5071, 0.9969], ["Si", 0.172, 0.8427, 0.9994], ["Si", 0.0116, 0.0103, 0.9999], ["Si", 0.1709, 0.3416, 0.0005], ["Si", 0.335, 0.6721, 0.0031], ["Si", 0.3369, 0.1741, 0.0005], ["Si", 0.504, 0.5032, 0.0003], ["Si", 0.6618, 0.8321, 0.0002], ["Si", 0.5003, 0.0012, 0.9993], ["Si", 0.6747, 0.3355, 0.9984], ["Si", 0.8362, 0.6766, 0.9965], ["Si", 0.8313, 0.1602, 0.9996], ["C", 0.166, 0.6707, 0.013], ["C", 0.3372, 0.0063, 0.0138], ["C", 0.1722, 0.1767, 0.0145], ["C", 0.3358, 0.5041, 0.0149], ["C", 0.5002, 0.8376, 0.015], ["C", 0.5072, 0.3371, 0.0132], ["C", 0.6685, 0.6697, 0.0136], ["C", 0.8357, 0.9982, 0.0134], ["C", 0.6684, 0.1669, 0.0131], ["C", 0.8368, 0.5064, 0.0121], ["C", 0.0045, 0.8397, 0.0131], ["C", 0.9994, 0.3363, 0.0113], ["Si", 0.1654, 0.667, 0.0554], ["Si", 0.334, 0.0011, 0.0556], ["Si", 0.1675, 0.1684, 0.056], ["Si", 0.3338, 0.5002, 0.0563], ["Si", 0.5003, 0.8343, 0.0563], ["Si", 0.502, 0.3341, 0.0553], ["Si", 0.6676, 0.6672, 0.0553], ["Si", 0.8337, 0.9992, 0.0554], ["Si", 0.6667, 0.1667, 0.0553], ["Si", 0.8341, 0.5015, 0.0546], ["Si", 0.0003, 0.834, 0.055], ["Si", 0.9996, 0.3341, 0.0549], ["C", 0.1667, 0.5, 0.0695], ["C", 0.3333, 0.8333, 0.0695], ["C", 0.1667, 1.0, 0.0695], ["C", 0.3333, 0.3333, 0.0695], ["C", 0.5, 0.6667, 0.0695], ["C", 0.5, 0.1667, 0.0695], ["C", 0.6667, 0.5, 0.0695], ["C", 0.8333, 0.8333, 0.0695], ["C", 0.6667, 1.0, 0.0695], ["C", 0.8333, 0.3333, 0.0695], ["C", 0.0, 0.6667, 0.0695], ["C", 0.0, 0.1667, 0.0695], ["Si", 0.1667, 0.5, 0.1113], ["Si", 0.3333, 0.8333, 0.1113], ["Si", 0.1667, 1.0, 0.1113], ["Si", 0.3333, 0.3333, 0.1113], ["Si", 0.5, 0.6667, 0.1113], ["Si", 0.5, 0.1667, 0.1113], ["Si", 0.6667, 0.5, 0.1113], ["Si", 0.8333, 0.8333, 0.1113], ["Si", 0.6667, 1.0, 0.1113], ["Si", 0.8333, 0.3333, 0.1113], ["Si", 0.0, 0.6667, 0.1113], ["Si", 0.0, 0.1667, 0.1113], ["C", 0.1667, 0.6667, 0.1253], ["C", 0.3333, 0.0, 0.1253], ["C", 0.1667, 0.1667, 0.1253], ["C", 0.3333, 0.5, 0.1253], ["C", 0.5, 0.8333, 0.1253], ["C", 0.5, 0.3333, 0.1253], ["C", 0.6667, 0.6667, 0.1253], ["C", 0.8333, 0.0, 0.1253], ["C", 0.6667, 0.1667, 0.1253], ["C", 0.8333, 0.5, 0.1253], ["C", 0.0, 0.8333, 0.1253], ["C", 0.0, 0.3333, 0.1253], ["Si", 0.1667, 0.6667, 0.167], ["Si", 0.3333, 0.0, 0.167], ["Si", 0.1667, 0.1667, 0.167], ["Si", 0.3333, 0.5, 0.167], ["Si", 0.5, 0.8333, 0.167], ["Si", 0.5, 0.3333, 0.167], ["Si", 0.6667, 0.6667, 0.167], ["Si", 0.8333, 0.0, 0.167], ["Si", 0.6667, 0.1667, 0.167], ["Si", 0.8333, 0.5, 0.167], ["Si", 0.0, 0.8333, 0.167], ["Si", 0.0, 0.3333, 0.167], ["C", 1.0, 0.5, 0.1808], ["C", 0.1667, 0.8333, 0.1808], ["C", 0.0, 0.0, 0.1808], ["C", 0.1667, 0.3333, 0.1808], ["C", 0.3333, 0.6667, 0.1808], ["C", 0.3333, 0.1667, 0.1808], ["C", 0.5, 0.5, 0.1808], ["C", 0.6667, 0.8333, 0.1808], ["C", 0.5, 1.0, 0.1808], ["C", 0.6667, 0.3333, 0.1808], ["C", 0.8333, 0.6667, 0.1808], ["C", 0.8333, 0.1667, 0.1808], ["Si", 1.0, 0.5, 0.2226], ["Si", 0.1667, 0.8333, 0.2226], ["Si", 0.0, 0.0, 0.2226], ["Si", 0.1667, 0.3333, 0.2226], ["Si", 0.3333, 0.6667, 0.2226], ["Si", 0.3333, 0.1667, 0.2226], ["Si", 0.5, 0.5, 0.2226], ["Si", 0.6667, 0.8333, 0.2226], ["Si", 0.5, 1.0, 0.2226], ["Si", 0.6667, 0.3333, 0.2226], ["Si", 0.8333, 0.6667, 0.2226], ["Si", 0.8333, 0.1667, 0.2226], ["C", 0.1667, 0.6667, 0.2366], ["C", 0.3333, 0.0, 0.2366], ["C", 0.1667, 0.1667, 0.2366], ["C", 0.3333, 0.5, 0.2366], ["C", 0.5, 0.8333, 0.2366], ["C", 0.5, 0.3333, 0.2366], ["C", 0.6667, 0.6667, 0.2366], ["C", 0.8333, 0.0, 0.2366], ["C", 0.6667, 0.1667, 0.2366], ["C", 0.8333, 0.5, 0.2366], ["C", 0.0, 0.8333, 0.2366], ["C", 0.0, 0.3333, 0.2366], ["H", 0.1667, 0.6667, 0.2602], ["H", 0.3333, 0.0, 0.2602], ["H", 0.1667, 0.1667, 0.2602], ["H", 0.3333, 0.5, 0.2602], ["H", 0.5, 0.8333, 0.2602], ["H", 0.5, 0.3333, 0.2602], ["H", 0.6667, 0.6667, 0.2602], ["H", 0.8333, 0.0, 0.2602], ["H", 0.6667, 0.1667, 0.2602], ["H", 0.8333, 0.5, 0.2602], ["H", 0.0, 0.8333, 0.2602], ["H", 0.0, 0.3333, 0.2602], ["O", 0.0029, 0.5115, 0.9593], ["Si", 0.1509, 0.5771, 0.7209], ["O", 0.6415, 0.8331, 0.9644], ["O", 0.8219, 0.6359, 0.899], ["O", 0.5745, 0.6739, 0.7821], ["O", 0.2385, 0.7512, 0.9026], ["O", 0.669, 0.8623, 0.9047], ["Dy", 0.6461, 0.186, 0.8011], ["Dy", 0.955, 0.1821, 0.7878], ["O", 0.6571, 0.3191, 0.6445], ["Dy", 0.5531, 0.2388, 0.8729], ["Dy", 0.9483, 0.8445, 0.8102], ["Dy", 0.6838, 0.7046, 0.8729], ["O", 0.5066, 0.0506, 0.8385], ["O", 0.1762, 0.9475, 0.7715], ["N", 0.2259, 0.3339, 0.8746], ["O", 0.5328, 0.4546, 0.8626], ["O", 0.643, 0.7442, 0.6982], ["O", 0.2986, 0.5718, 0.7291], ["O", 0.8346, 0.6858, 0.6438], ["O", 0.9682, 0.1544, 0.9103], ["Dy", 0.0967, 0.0215, 0.7346], ["O", 0.0933, 0.4172, 0.7934], ["Dy", 0.2297, 0.3585, 0.7066], ["N", 0.4879, 0.5019, 0.9624], ["O", 0.1562, 0.0086, 0.9049], ["O", 0.6425, 0.5108, 0.7324], ["Dy", 0.3616, 0.046, 0.9331], ["Dy", 0.4761, 0.7864, 0.6742], ["O", 0.4177, 0.349, 0.6928], ["Dy", 0.6388, 0.5217, 0.6801], ["N", 0.3678, 0.3974, 0.8157], ["Si", 0.1588, 0.1562, 0.6536], ["O", 0.8226, 0.1369, 0.9634], ["N", 0.4769, 0.7682, 0.8529], ["O", 0.2081, 0.7209, 0.7005], ["O", 0.7504, 0.0579, 0.8155], ["Dy", 0.207, 0.222, 0.9273], ["Dy", 0.4647, 0.2815, 0.7356], ["Dy", 0.7332, 0.7371, 0.7443], ["Dy", 0.2688, 0.5676, 0.8734], ["O", 0.3043, 0.1552, 0.6416], ["O", 0.4951, 0.9863, 0.6431], ["O", 0.4523, 0.2673, 0.9127], ["O", 0.8473, 0.6486, 0.7768], ["O", 0.0927, 0.5724, 0.8492], ["O", 0.8149, 0.1093, 0.6882], ["Si", 0.3587, 0.3496, 0.852], ["Dy", 0.8221, 0.4658, 0.7416], ["O", 0.5224, 0.2846, 0.7827], ["O", 0.3673, 0.5701, 0.9178], ["Dy", 0.0251, 0.7166, 0.9323], ["O", 0.6909, 0.3321, 0.9618], ["O", 0.5298, 0.9939, 0.7686], ["O", 0.1107, 0.1314, 0.6874], ["Dy", 0.0964, 0.6212, 0.8003], ["Si", 0.3526, 0.5262, 0.9523], ["Dy", 0.3216, 0.8798, 0.7448], ["Dy", 0.6487, 0.4749, 0.9344], ["O", 0.0626, 0.0883, 0.8156], ["O", 0.6694, 0.8527, 0.6414], ["O", 0.7144, 0.3679, 0.8329], ["O", 0.3286, 0.1779, 0.9646], ["Dy", 0.618, 0.4993, 0.8083], ["O", 0.842, 0.9202, 0.8563], ["O", 0.9904, 0.5033, 0.643], ["Dy", 0.6682, 0.9927, 0.8649], ["O", 0.5113, 0.5152, 0.6419], ["O", 0.186, 0.8553, 0.9632], ["O", 0.3379, 0.6617, 0.9663], ["N", 0.235, 0.2659, 0.7511], ["O", 0.7781, 0.348, 0.8956], ["Dy", 0.8432, 0.3299, 0.6758], ["O", 0.17, 0.8495, 0.6407], ["O", 0.3131, 0.7188, 0.786], ["N", 0.8371, 0.6881, 0.9589], ["Dy", 0.4754, 0.8243, 0.9286], ["O", 0.013, 0.0179, 0.6385], ["Dy", 0.0652, 0.0888, 0.8673], ["O", 0.8774, 0.9836, 0.7559], ["Dy", 0.3027, 0.8823, 0.8613], ["O", 0.3108, 0.052, 0.7174], ["O", 0.1657, 0.3052, 0.6416], ["Dy", 0.026, 0.7195, 0.675], ["O", 0.0715, 0.6085, 0.7484], ["Dy", 0.5328, 0.8363, 0.8034], ["Dy", 0.6917, 0.0883, 0.7299], ["O", 0.3314, 0.1761, 0.8499], ["O", 0.7938, 0.6583, 0.8367], ["Dy", 0.3097, 0.4921, 0.7779], ["O", 0.037, 0.0404, 0.9642], ["O", 0.8119, 0.2653, 0.7646], ["O", 0.4874, 0.9402, 0.7063], ["O", 0.8537, 0.5268, 0.6946], ["Dy", 0.8406, 0.9274, 0.6765], ["Dy", 0.2838, 0.1583, 0.8], ["Dy", 0.8404, 0.9449, 0.9392], ["O", 0.0468, 0.4213, 0.7053], ["Dy", 0.4611, 0.1109, 0.679], ["O", 0.5002, 0.0207, 0.8972], ["Dy", 0.8817, 0.3052, 0.9328], ["Dy", 0.8779, 0.532, 0.8622], ["N", 0.6459, 0.2518, 0.7097], ["O", 0.9435, 0.8342, 0.7059], ["O", 0.1204, 0.8293, 0.8305], ["O", 0.4905, 0.9879, 0.9629], ["O", 0.3256, 0.6558, 0.6414], ["O", 0.1936, 0.3749, 0.9621]]}, "structure_after_r2scan": {"lattice_angstrom": [[9.228, 5.328, 0.0], [-9.228, 5.328, 0.0], [0.0, 0.0, 45.239]], "sites_fractional": [["Si", 0.9971, 0.504, 0.6081], ["Si", 0.1675, 0.8349, 0.6068], ["Si", 0.0008, 0.9984, 0.6024], ["Si", 0.1688, 0.3317, 0.6057], ["Si", 0.3277, 0.6622, 0.607], ["Si", 0.3315, 0.1645, 0.6049], ["Si", 0.5002, 0.5031, 0.6077], ["Si", 0.6624, 0.8315, 0.6059], ["Si", 0.4967, 0.9925, 0.6075], ["Si", 0.6638, 0.3335, 0.6088], ["Si", 0.8304, 0.6692, 0.6082], ["Si", 0.8322, 0.1656, 0.598], ["C", 0.1636, 0.6659, 0.5925], ["C", 0.3352, 0.0005, 0.5923], ["C", 0.1667, 0.1664, 0.5905], ["C", 0.3313, 0.4978, 0.5924], ["C", 0.4966, 0.83, 0.592], ["C", 0.4987, 0.3328, 0.5934], ["C", 0.6663, 0.668, 0.5922], ["C", 0.8321, 0.9985, 0.5912], ["C", 0.664, 0.1653, 0.5934], ["C", 0.8294, 0.4999, 0.5937], ["C", 0.9984, 0.8314, 0.5918], ["C", 0.0008, 0.3351, 0.5934], ["Si", 0.1658, 0.6668, 0.5509], ["Si", 0.3336, 0.9995, 0.5505], ["Si", 0.1679, 0.167, 0.5494], ["Si", 0.3334, 0.4996, 0.5507], ["Si", 0.4984, 0.8318, 0.5506], ["Si", 0.5003, 0.3339, 0.551], ["Si", 0.6663, 0.6664, 0.5507], ["Si", 0.8326, 0.9987, 0.5489], ["Si", 0.6654, 0.1664, 0.5499], ["Si", 0.8323, 0.5008, 0.5513], ["Si", 0.9996, 0.8319, 0.5503], ["Si", 0.001, 0.3347, 0.5498], ["C", 0.1667, 0.5, 0.5363], ["C", 0.3333, 0.8333, 0.5363], ["C", 0.1667, 1.0, 0.5363], ["C", 0.3333, 0.3333, 0.5363], ["C", 0.5, 0.6667, 0.5363], ["C", 0.5, 0.1667, 0.5363], ["C", 0.6667, 0.5, 0.5363], ["C", 0.8333, 0.8333, 0.5363], ["C", 0.6667, 1.0, 0.5363], ["C", 0.8333, 0.3333, 0.5363], ["C", 0.0, 0.6667, 0.5363], ["C", 0.0, 0.1667, 0.5363], ["Si", 0.1667, 0.5, 0.4944], ["Si", 0.3333, 0.8333, 0.4944], ["Si", 0.1667, 1.0, 0.4944], ["Si", 0.3333, 0.3333, 0.4944], ["Si", 0.5, 0.6667, 0.4944], ["Si", 0.5, 0.1667, 0.4944], ["Si", 0.6667, 0.5, 0.4944], ["Si", 0.8333, 0.8333, 0.4944], ["Si", 0.6667, 1.0, 0.4944], ["Si", 0.8333, 0.3333, 0.4944], ["Si", 0.0, 0.6667, 0.4944], ["Si", 0.0, 0.1667, 0.4944], ["C", 0.1667, 0.6667, 0.4805], ["C", 0.3333, 0.0, 0.4805], ["C", 0.1667, 0.1667, 0.4805], ["C", 0.3333, 0.5, 0.4805], ["C", 0.5, 0.8333, 0.4805], ["C", 0.5, 0.3333, 0.4805], ["C", 0.6667, 0.6667, 0.4805], ["C", 0.8333, 0.0, 0.4805], ["C", 0.6667, 0.1667, 0.4805], ["C", 0.8333, 0.5, 0.4805], ["C", 0.0, 0.8333, 0.4805], ["C", 0.0, 0.3333, 0.4805], ["Si", 0.1667, 0.6667, 0.4388], ["Si", 0.3333, 0.0, 0.4388], ["Si", 0.1667, 0.1667, 0.4388], ["Si", 0.3333, 0.5, 0.4388], ["Si", 0.5, 0.8333, 0.4388], ["Si", 0.5, 0.3333, 0.4388], ["Si", 0.6667, 0.6667, 0.4388], ["Si", 0.8333, 0.0, 0.4388], ["Si", 0.6667, 0.1667, 0.4388], ["Si", 0.8333, 0.5, 0.4388], ["Si", 0.0, 0.8333, 0.4388], ["Si", 0.0, 0.3333, 0.4388], ["C", 1.0, 0.5, 0.425], ["C", 0.1667, 0.8333, 0.425], ["C", 0.0, 0.0, 0.425], ["C", 0.1667, 0.3333, 0.425], ["C", 0.3333, 0.6667, 0.425], ["C", 0.3333, 0.1667, 0.425], ["C", 0.5, 0.5, 0.425], ["C", 0.6667, 0.8333, 0.425], ["C", 0.5, 1.0, 0.425], ["C", 0.6667, 0.3333, 0.425], ["C", 0.8333, 0.6667, 0.425], ["C", 0.8333, 0.1667, 0.425], ["Si", 1.0, 0.5, 0.3831], ["Si", 0.1667, 0.8333, 0.3831], ["Si", 0.0, 0.0, 0.3831], ["Si", 0.1667, 0.3333, 0.3831], ["Si", 0.3333, 0.6667, 0.3831], ["Si", 0.3333, 0.1667, 0.3831], ["Si", 0.5, 0.5, 0.3831], ["Si", 0.6667, 0.8333, 0.3831], ["Si", 0.5, 1.0, 0.3831], ["Si", 0.6667, 0.3333, 0.3831], ["Si", 0.8333, 0.6667, 0.3831], ["Si", 0.8333, 0.1667, 0.3831], ["C", 0.1667, 0.6667, 0.3692], ["C", 0.3333, 0.0, 0.3692], ["C", 0.1667, 0.1667, 0.3692], ["C", 0.3333, 0.5, 0.3692], ["C", 0.5, 0.8333, 0.3692], ["C", 0.5, 0.3333, 0.3692], ["C", 0.6667, 0.6667, 0.3692], ["C", 0.8333, 0.0, 0.3692], ["C", 0.6667, 0.1667, 0.3692], ["C", 0.8333, 0.5, 0.3692], ["C", 0.0, 0.8333, 0.3692], ["C", 0.0, 0.3333, 0.3692], ["H", 0.1667, 0.6667, 0.3455], ["H", 0.3333, 0.0, 0.3455], ["H", 0.1667, 0.1667, 0.3455], ["H", 0.3333, 0.5, 0.3455], ["H", 0.5, 0.8333, 0.3455], ["H", 0.5, 0.3333, 0.3455], ["H", 0.6667, 0.6667, 0.3455], ["H", 0.8333, 0.0, 0.3455], ["H", 0.6667, 0.1667, 0.3455], ["H", 0.8333, 0.5, 0.3455], ["H", 0.0, 0.8333, 0.3455], ["H", 0.0, 0.3333, 0.3455], ["Si", 0.0001, 0.4985, 0.9976], ["Si", 0.1706, 0.8355, 0.9997], ["Si", 0.0051, 0.9977, 0.0002], ["Si", 0.1689, 0.3351, 0.0005], ["Si", 0.3346, 0.6675, 0.0031], ["Si", 0.3345, 0.1656, 0.0003], ["Si", 0.5013, 0.4989, 0.9985], ["Si", 0.6656, 0.8312, 0.9996], ["Si", 0.5016, 0.9964, 0.0004], ["Si", 0.6715, 0.3315, 0.9986], ["Si", 0.8353, 0.6661, 0.9973], ["Si", 0.8354, 0.1605, 0.0002], ["C", 0.1662, 0.6655, 0.0132], ["C", 0.3367, 0.0007, 0.0142], ["C", 0.1687, 0.1686, 0.0137], ["C", 0.3348, 0.4991, 0.0144], ["C", 0.5014, 0.8323, 0.0149], ["C", 0.5037, 0.333, 0.0126], ["C", 0.6671, 0.6652, 0.0127], ["C", 0.8354, 0.9962, 0.0138], ["C", 0.6693, 0.1645, 0.0131], ["C", 0.8351, 0.4988, 0.0128], ["C", 0.0025, 0.8315, 0.0138], ["C", 0.0011, 0.332, 0.0128], ["Si", 0.1654, 0.6662, 0.0553], ["Si", 0.3339, 0.0001, 0.0556], ["Si", 0.1669, 0.1672, 0.0556], ["Si", 0.3337, 0.4994, 0.056], ["Si", 0.5004, 0.8333, 0.0561], ["Si", 0.5014, 0.3338, 0.0549], ["Si", 0.6669, 0.6662, 0.0548], ["Si", 0.8335, 0.9987, 0.0555], ["Si", 0.6671, 0.1666, 0.0552], ["Si", 0.8337, 0.4999, 0.0547], ["Si", 0.9999, 0.8325, 0.0553], ["Si", 0.0, 0.3332, 0.0552], ["C", 0.1667, 0.5, 0.0695], ["C", 0.3333, 0.8333, 0.0695], ["C", 0.1667, 1.0, 0.0695], ["C", 0.3333, 0.3333, 0.0695], ["C", 0.5, 0.6667, 0.0695], ["C", 0.5, 0.1667, 0.0695], ["C", 0.6667, 0.5, 0.0695], ["C", 0.8333, 0.8333, 0.0695], ["C", 0.6667, 1.0, 0.0695], ["C", 0.8333, 0.3333, 0.0695], ["C", 0.0, 0.6667, 0.0695], ["C", 0.0, 0.1667, 0.0695], ["Si", 0.1667, 0.5, 0.1113], ["Si", 0.3333, 0.8333, 0.1113], ["Si", 0.1667, 1.0, 0.1113], ["Si", 0.3333, 0.3333, 0.1113], ["Si", 0.5, 0.6667, 0.1113], ["Si", 0.5, 0.1667, 0.1113], ["Si", 0.6667, 0.5, 0.1113], ["Si", 0.8333, 0.8333, 0.1113], ["Si", 0.6667, 1.0, 0.1113], ["Si", 0.8333, 0.3333, 0.1113], ["Si", 0.0, 0.6667, 0.1113], ["Si", 0.0, 0.1667, 0.1113], ["C", 0.1667, 0.6667, 0.1253], ["C", 0.3333, 0.0, 0.1253], ["C", 0.1667, 0.1667, 0.1253], ["C", 0.3333, 0.5, 0.1253], ["C", 0.5, 0.8333, 0.1253], ["C", 0.5, 0.3333, 0.1253], ["C", 0.6667, 0.6667, 0.1253], ["C", 0.8333, 0.0, 0.1253], ["C", 0.6667, 0.1667, 0.1253], ["C", 0.8333, 0.5, 0.1253], ["C", 0.0, 0.8333, 0.1253], ["C", 0.0, 0.3333, 0.1253], ["Si", 0.1667, 0.6667, 0.167], ["Si", 0.3333, 0.0, 0.167], ["Si", 0.1667, 0.1667, 0.167], ["Si", 0.3333, 0.5, 0.167], ["Si", 0.5, 0.8333, 0.167], ["Si", 0.5, 0.3333, 0.167], ["Si", 0.6667, 0.6667, 0.167], ["Si", 0.8333, 0.0, 0.167], ["Si", 0.6667, 0.1667, 0.167], ["Si", 0.8333, 0.5, 0.167], ["Si", 0.0, 0.8333, 0.167], ["Si", 0.0, 0.3333, 0.167], ["C", 1.0, 0.5, 0.1808], ["C", 0.1667, 0.8333, 0.1808], ["C", 0.0, 0.0, 0.1808], ["C", 0.1667, 0.3333, 0.1808], ["C", 0.3333, 0.6667, 0.1808], ["C", 0.3333, 0.1667, 0.1808], ["C", 0.5, 0.5, 0.1808], ["C", 0.6667, 0.8333, 0.1808], ["C", 0.5, 1.0, 0.1808], ["C", 0.6667, 0.3333, 0.1808], ["C", 0.8333, 0.6667, 0.1808], ["C", 0.8333, 0.1667, 0.1808], ["Si", 1.0, 0.5, 0.2226], ["Si", 0.1667, 0.8333, 0.2226], ["Si", 0.0, 0.0, 0.2226], ["Si", 0.1667, 0.3333, 0.2226], ["Si", 0.3333, 0.6667, 0.2226], ["Si", 0.3333, 0.1667, 0.2226], ["Si", 0.5, 0.5, 0.2226], ["Si", 0.6667, 0.8333, 0.2226], ["Si", 0.5, 1.0, 0.2226], ["Si", 0.6667, 0.3333, 0.2226], ["Si", 0.8333, 0.6667, 0.2226], ["Si", 0.8333, 0.1667, 0.2226], ["C", 0.1667, 0.6667, 0.2366], ["C", 0.3333, 0.0, 0.2366], ["C", 0.1667, 0.1667, 0.2366], ["C", 0.3333, 0.5, 0.2366], ["C", 0.5, 0.8333, 0.2366], ["C", 0.5, 0.3333, 0.2366], ["C", 0.6667, 0.6667, 0.2366], ["C", 0.8333, 0.0, 0.2366], ["C", 0.6667, 0.1667, 0.2366], ["C", 0.8333, 0.5, 0.2366], ["C", 0.0, 0.8333, 0.2366], ["C", 0.0, 0.3333, 0.2366], ["H", 0.1667, 0.6667, 0.2602], ["H", 0.3333, 0.0, 0.2602], ["H", 0.1667, 0.1667, 0.2602], ["H", 0.3333, 0.5, 0.2602], ["H", 0.5, 0.8333, 0.2602], ["H", 0.5, 0.3333, 0.2602], ["H", 0.6667, 0.6667, 0.2602], ["H", 0.8333, 0.0, 0.2602], ["H", 0.6667, 0.1667, 0.2602], ["H", 0.8333, 0.5, 0.2602], ["H", 0.0, 0.8333, 0.2602], ["H", 0.0, 0.3333, 0.2602], ["O", 0.9976, 0.4848, 0.9615], ["Si", 0.1406, 0.5618, 0.7229], ["O", 0.657, 0.8408, 0.9635], ["O", 0.8281, 0.6578, 0.8981], ["O", 0.5691, 0.6618, 0.7834], ["O", 0.2417, 0.8351, 0.9042], ["O", 0.672, 0.8425, 0.9048], ["Dy", 0.6426, 0.1749, 0.8024], ["Dy", 0.9518, 0.1708, 0.7886], ["O", 0.6562, 0.3188, 0.6451], ["Dy", 0.5581, 0.2243, 0.8741], ["Dy", 0.9335, 0.8386, 0.8103], ["Dy", 0.6707, 0.6937, 0.8714], ["O", 0.5087, 0.0328, 0.8404], ["O", 0.1846, 0.943, 0.7725], ["N", 0.2293, 0.3093, 0.8776], ["O", 0.5323, 0.4388, 0.8661], ["O", 0.6421, 0.7331, 0.6985], ["O", 0.288, 0.5585, 0.7321], ["O", 0.834, 0.6828, 0.6445], ["O", 0.8871, 0.1438, 0.8982], ["Dy", 0.0938, 0.0056, 0.7361], ["O", 0.0898, 0.4048, 0.7991], ["Dy", 0.2244, 0.3471, 0.7094], ["N", 0.4806, 0.4956, 0.9598], ["O", 0.071, 0.0057, 0.9087], ["O", 0.6348, 0.4957, 0.7326], ["Dy", 0.3739, 0.0275, 0.9342], ["Dy", 0.486, 0.7856, 0.673], ["O", 0.4105, 0.337, 0.6939], ["Dy", 0.6328, 0.5081, 0.6806], ["N", 0.3654, 0.3947, 0.8197], ["Si", 0.1565, 0.1532, 0.6545], ["O", 0.8394, 0.1484, 0.9637], ["N", 0.4716, 0.753, 0.8548], ["O", 0.1936, 0.7077, 0.7036], ["O", 0.756, 0.0587, 0.8165], ["Dy", 0.238, 0.2264, 0.9266], ["Dy", 0.4597, 0.2678, 0.7364], ["Dy", 0.7276, 0.7206, 0.7455], ["Dy", 0.2759, 0.5361, 0.868], ["O", 0.3022, 0.153, 0.6423], ["O", 0.4993, 0.9855, 0.6434], ["O", 0.4317, 0.2314, 0.9112], ["O", 0.8343, 0.627, 0.7772], ["O", 0.109, 0.5834, 0.8545], ["O", 0.8099, 0.0939, 0.6897], ["Si", 0.3618, 0.3272, 0.8543], ["Dy", 0.8154, 0.4517, 0.7426], ["O", 0.5176, 0.2734, 0.7834], ["O", 0.3426, 0.5632, 0.9165], ["Dy", 0.0215, 0.7878, 0.9299], ["O", 0.6809, 0.3274, 0.9617], ["O", 0.5268, 0.9792, 0.7695], ["O", 0.1087, 0.1232, 0.6884], ["Dy", 0.0844, 0.608, 0.8017], ["Si", 0.3406, 0.5176, 0.951], ["Dy", 0.3177, 0.866, 0.7459], ["Dy", 0.6656, 0.4898, 0.933], ["O", 0.0616, 0.084, 0.8178], ["O", 0.6741, 0.8519, 0.6414], ["O", 0.721, 0.3604, 0.8339], ["O", 0.3254, 0.1597, 0.9644], ["Dy", 0.6156, 0.486, 0.8086], ["O", 0.8243, 0.8999, 0.8517], ["O", 0.9875, 0.4983, 0.6438], ["Dy", 0.6766, 0.9918, 0.8671], ["O", 0.5088, 0.5137, 0.6427], ["O", 0.1857, 0.8473, 0.9638], ["O", 0.3393, 0.6578, 0.9661], ["N", 0.2274, 0.2537, 0.7537], ["O", 0.7621, 0.3795, 0.8985], ["Dy", 0.8374, 0.3195, 0.6761], ["O", 0.1704, 0.847, 0.642], ["O", 0.3065, 0.7083, 0.7905], ["N", 0.834, 0.6635, 0.9599], ["Dy", 0.4901, 0.8181, 0.9295], ["O", 0.0111, 0.0158, 0.6391], ["Dy", 0.0278, 0.0915, 0.8678], ["O", 0.8876, 0.9498, 0.7637], ["Dy", 0.2915, 0.8485, 0.8579], ["O", 0.3068, 0.039, 0.7185], ["O", 0.1615, 0.3012, 0.6424], ["Dy", 0.0216, 0.7062, 0.6752], ["O", 0.0615, 0.587, 0.7513], ["Dy", 0.5339, 0.828, 0.8055], ["Dy", 0.6814, 0.0777, 0.7298], ["O", 0.3477, 0.1654, 0.8486], ["O", 0.7846, 0.6456, 0.8363], ["Dy", 0.3045, 0.4831, 0.781], ["O", 0.0183, 0.0011, 0.9643], ["O", 0.807, 0.2513, 0.765], ["O", 0.4788, 0.9271, 0.7063], ["O", 0.8481, 0.513, 0.6955], ["Dy", 0.8416, 0.9146, 0.677], ["Dy", 0.2777, 0.1492, 0.8008], ["Dy", 0.8499, 0.9816, 0.9354], ["O", 0.0376, 0.4065, 0.7068], ["Dy", 0.4505, 0.0978, 0.6794], ["O", 0.5471, 0.0324, 0.9024], ["Dy", 0.8535, 0.3099, 0.9334], ["Dy", 0.8797, 0.5424, 0.8632], ["N", 0.6385, 0.2395, 0.71], ["O", 0.9407, 0.8217, 0.707], ["O", 0.0978, 0.8001, 0.8297], ["O", 0.499, 0.9805, 0.9643], ["O", 0.3234, 0.6554, 0.6423], ["O", 0.19, 0.3626, 0.9617]]}, "definitions": "The barrier for holes is the channel's valence edge less the insulator's, and that for electrons is the insulator's conduction edge less the channel's. By our own rule, the glass's valence edge passes over one filled level for every 20 anions, which in oxides usually puts it 0.2 to 0.7 eV under the highest, and with nitrogen can put it further. Its conduction edge passes over up to as many empty levels that are spread over fewer than ten atoms.", "run_times": ["r²SCAN and HSE06 on the channel's crystal in our DFT code (8 atoms): 8 s on 16 vCPUs (Intel Xeon).", "melt, quench and vibrations of the glass with PET-MAD, 6 runs (99 atoms): 1,351 to 1,722 s each on 4 vCPUs (AMD EPYC).", "r²SCAN relaxation of the glass in our DFT code, 6 runs (99 atoms): 320 to 994 s each on 16 vCPUs (Intel Xeon).", "levels of the glass in our DFT code, once with HSE06 and twice with dielectric-dependent PBE0, 6 runs (99 atoms): 494 to 2,097 s each on 16 vCPUs (Intel Xeon).", "melt and quench of the insulator on the channel with PET-MAD, 10 runs (276 atoms): 872 to 1,793 s each on 16 vCPUs (AMD EPYC, Intel Xeon).", "r²SCAN relaxation of the stack in our DFT code, 10 runs (372 atoms): 273 to 887 s each on 16 vCPUs (AMD EPYC, Intel Xeon)."]}